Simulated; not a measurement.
{"fragment": "Ni(CH3CH(CH2)NC(CH3)NCH(CH3)CH3)(iPr-amd)", "formula": "NiC16H33N4", "abbreviations": {"iPr-amd": "N,N'-diisopropylacetamidinate, C8H17N2"}, "face": "NiAl(110)", "about": "Part of a network of reactions for the thermal atomic layer deposition of NiAl on itself. The slab was cut from the crystal at rev-vdW-DF2's lattice (a = 2.881 Å), and is 6.2 Å thick, with its lowest 50% of atoms held and Al and Ni outermost. In rev-vdW-DF2 it had the lowest surface energy of 8 endings of 5 low-index faces that aren't polar, each in its smallest cell, at chemical potentials midway between those of the film's equilibria with its two neighbouring solids. In rev-vdW-DF2's tests of this slab with Cl, CO and an adatom, a finer k-mesh than the energies' moved an energy of adsorption by up to 0.02 eV (1.2%), a wider cell (where the site was the same) by 0.01 eV (1.1%), and more held layers by 0.04 eV (2.9%), where the percentages are of those energies' mean size.", "method": "Plane-wave PAW DFT. rev-vdW-DF2 made the structures and vibrations, from starts that learned potentials proposed, and r²SCAN+rVV10, optB88-vdW and RPBE are single points on those structures. optB88-vdW is close kin to rev-vdW-DF2, so their agreement shows little, and RPBE has no dispersion, so it binds large fragments too weakly. A star marks what is adsorbed. Each fragment is alone in its cell on a clean face, where a film that grows is crowded and rough. Energies are electronic, with no zero-point energy unless they say so. The slab is Al56Ni56, with its lowest 56 atoms held, in a cell of 1.64 nm² by 25 Å, with a dipole correction. Its k-mesh is 2×2 shifted for structures and 3×3 for energies, which are extrapolated from a Gaussian smearing of 0.2 eV. Each energy had a search for lower electronic states. rev-vdW-DF2's also tested for a magnet, and the other methods have spin only where it found one. Free molecules and solids were relaxed in rev-vdW-DF2 too, in cells and meshes of their own, and each method has one cutoff for them and the slab. Atoms count as bonded within 1.22 times the sum of their covalent radii plus 0.1 Å, and hollows of different stacking aren't told apart. Wavenumbers are with the slab held still, so by the reduced mass the stretch of a bond to one of its atoms is too low, by up to about half where that atom is much the lighter.", "search": "The learned potential PET-MAD relaxed 112 starts, which were made by docking it at random sites. It then tried 96 changes to the lowest. Another learned potential relaxed 144 more starts. DFT relaxed 5 of the proposed structures. Its state came from none of those searches' starts, but from a second search or a saddle's descent.", "known_errors": ["Against 9 binding energies of H, O and small molecules on Ru, Rh and Ir, derived from measurements, the mean absolute error was 0.33 eV (29% of the mean size) in rev-vdW-DF2, 0.49 (43%) in r²SCAN+rVV10, 0.33 (29%) in optB88-vdW and 0.29 (25%) in RPBE. In rev-vdW-DF2, all of them were too strong. RPBE's error is mostly that of NH₃ and two alkanes, which it binds too weakly or not at all. In rev-vdW-DF2, 7 differences between them of over 0.2 eV (0.61 on average) were 25% off, and 100% had the right sign. So rev-vdW-DF2 missed our pass mark (0.2 eV and 25%, with differences under 50% off and 85% right in sign). Trends between faces are barely tested. No measured case had a halogen, a precursor or a large ligand, or was on Mo or a compound.", "In all 26 whole reactions that were checked against tabulated enthalpies (of metal halides, carbonyls and RuO₄), all four methods put the way from the gaseous precursor to the film too far uphill, by a mean 1.6 to 1.9 eV a molecule (47% to 57% of the mean size). Their spread doesn't show this error, and how it's shared among the steps is unknown.", "A random 75 early fragments were searched again, about three times as hard and from another seed. In rev-vdW-DF2 that found a state over 0.1 eV lower (3% of a mean formation energy) in 6 of them, by at most 0.8 eV. The larger ones among them had had about 50 to 65 starts on PET-MAD, where later ones have 112."], "first_starts_that_became_something_else_on_PET-MAD": {"Ni(CH3CH(CH3)NC(CH3)N)(iPr-amd)* + CH3CHCH2*": 3, "Ni(iPr-amd)* + CH3CH(CH2)NC(CH3)NCH(CH3)CH3*": 2, "Ni(cyclo[CH(CH3)CH2N(C(CH3)(NCH(CH3)2))])(iPr-amd)*": 2}, "formation_energy_eV": {"reaction": "Ni(solid) + 16 CH4(g) + 4 NH3(g) → Ni(CH3CH(CH2)NC(CH3)NCH(CH3)CH3)(iPr-amd)* + 21.5 H2(g)", "rev-vdW-DF2": 12.38, "r²SCAN+rVV10": 14.12, "optB88-vdW": 11.85, "RPBE": 19.54, "range": "7.69 eV, 53% of their mean size (2.27 eV without RPBE)", "signs": "agree"}, "in_rev-vdW-DF2": {"bonded": "Ni to 2 Al and 2 Ni; C to 1 Al and 1 Ni; N to 1 Al (×4)", "bonds_to_the_slab_Å": {"Ni1–Ni(s)": [2.49, 2.54], "Ni1–Al(s)": [2.6, 2.64], "C2–Al(s)": [2.13], "C2–Ni(s)": [2.28], "N11–Al(s)": [1.98], "N17–Al(s)": [2.05], "N33–Al(s)": [2.04], "N44–Al(s)": [2.02]}, "own_bonds_Å": {"C2–C5": 1.54, "C5–C7": 1.53, "C5–N11": 1.48, "N11–C12": 1.32, "C12–C13": 1.51, "Ni1–N17": 1.97, "C12–N17": 1.39, "N17–C18": 1.51, "C18–C20": 1.52, "C18–C24": 1.53, "C28–C32": 1.51, "Ni1–N33": 1.97, "C32–N33": 1.4, "N33–C34": 1.51, "C34–C36": 1.53, "C34–C40": 1.53, "C32–N44": 1.32, "N44–C45": 1.49, "C45–C47": 1.53, "C45–C51": 1.53}, "bader_charge_e": -2.32, "bader_charges_e": {"Ni1": 0.21, "C2": -0.62, "C5": 0.34, "C7": 0.0, "N11": -1.32, "C12": 0.94, "C13": 0.02, "N17": -1.26, "C18": 0.28, "C20": 0.01, "C24": 0.01, "C28": 0.02, "C32": 0.94, "N33": -1.26, "C34": 0.28, "C36": 0.01, "C40": 0.01, "N44": -1.31, "C45": 0.32, "C47": 0.02, "C51": 0.01}, "work_function_eV": {"clean": 4.87, "with_it": 3.25}, "d_band_centre_of_the_bonded_atoms_when_clean_eV": -1.54, "largest_move_of_a_slab_atom_Å": 0.27, "poses_and_their_eV_above_it_on_the_structures_mesh": [["Ni to 2 Al and 2 Ni; C to 1 Al and 1 Ni; N to 1 Al (×4)", 0.0], ["Ni to 2 Al and 2 Ni; C to 1 Al and 1 Ni; H to 1 Ni; N to 1 Al (×4)", 0.31], ["Ni to 2 Al and 2 Ni; C to 1 Ni; N to 1 Al (×2); N to 1 Ni", 0.39], ["Ni to 2 Al and 2 Ni; C to 1 Ni; N to 1 Al (×4)", 0.44], ["Ni to 2 Al and 2 Ni; C to 1 Al; N to 1 Ni (×2); N to 1 Al (×2)", 0.61]], "structure_Å": "Ni1 0.00 0.00 1.79; C2 -5.74 -0.43 1.78; H3 -6.06 0.65 1.77; H4 -6.60 -0.91 2.28; C5 -4.51 -0.53 2.70; H6 -4.74 0.05 3.61; C7 -4.24 -1.98 3.12; H8 -5.16 -2.43 3.52; H9 -3.45 -2.07 3.88; H10 -3.93 -2.58 2.24; N11 -3.36 0.11 2.03; C12 -2.41 0.69 2.76; C13 -2.48 0.64 4.27; H14 -3.32 1.23 4.65; H15 -2.62 -0.39 4.60; H16 -1.56 1.02 4.72; N17 -1.36 1.38 2.15; C18 -0.85 2.63 2.83; H19 -0.50 3.24 1.97; C20 0.38 2.44 3.70; H21 0.19 1.89 4.64; H22 0.79 3.43 3.97; H23 1.16 1.90 3.14; C24 -1.94 3.49 3.47; H25 -2.19 3.20 4.50; H26 -2.86 3.47 2.86; H27 -1.59 4.53 3.50; C28 2.17 -0.61 4.40; H29 1.14 -0.81 4.70; H30 2.44 0.39 4.77; H31 2.82 -1.33 4.91; C32 2.31 -0.68 2.90; N33 1.34 -1.39 2.19; C34 0.80 -2.66 2.83; H35 0.52 -3.26 1.93; C36 -0.50 -2.51 3.61; H37 -1.24 -1.94 3.01; H38 -0.93 -3.51 3.79; H39 -0.38 -2.02 4.59; C40 1.85 -3.51 3.53; H41 2.01 -3.23 4.58; H42 2.81 -3.46 2.99; H43 1.52 -4.56 3.51; N44 3.31 -0.10 2.27; C45 4.41 0.60 2.98; H46 5.15 0.76 2.17; C47 5.17 -0.26 4.01; H48 4.69 -0.29 5.00; H49 6.17 0.18 4.15; H50 5.29 -1.29 3.64; C51 4.07 2.00 3.48; H52 5.00 2.53 3.75; H53 3.58 2.58 2.68; H54 3.42 2.01 4.37; Al(s) 1.28 -1.64 0.17; Al(s) -1.15 1.65 0.13; Ni(s) -1.07 -0.91 -0.28; Ni(s) 1.22 0.90 -0.25; Al(s) -5.81 -1.67 0.05; Ni(s) -5.86 0.83 -0.11; Al(s) -3.41 -0.02 0.06; Al(s) 3.54 0.01 0.27"}, "run_times": ["a search for a fragment's poses with the learned potential PET-MAD (166 atoms): 2,516 s on 16 vCPUs (AMD EPYC).", "relaxations with a learned potential, and not DFT (166 atoms): 35 s on one shared H100.", "rev-vdW-DF2 relaxation of a slab, 6 runs (112 to 166 atoms): 39 to 1,157 s each on 16 vCPUs (AMD EPYC, Intel Xeon).", "rev-vdW-DF2 single point on a slab, with a search for lower electronic states, 3 runs (112 to 166 atoms): 30 to 509 s each on 16 vCPUs (AMD EPYC).", "r²SCAN+rVV10 single point on a slab, with a search for lower electronic states, 2 runs (112 to 166 atoms): 181 to 953 s each on 16 vCPUs (AMD EPYC, Intel Xeon).", "optB88-vdW single point on a slab, with a search for lower electronic states, 2 runs (112 to 166 atoms): 49 to 285 s each on 16 vCPUs (AMD EPYC, Intel Xeon).", "RPBE single point on a slab, with a search for lower electronic states, 2 runs (112 to 166 atoms): 39 to 82 s each on 16 vCPUs (AMD EPYC).", "rev-vdW-DF2 force constants of an adsorbate by finite differences in the DFT code, 9 runs (166 atoms): 917 to 4,059 s each on 16 vCPUs (AMD EPYC, Intel Xeon)."]}